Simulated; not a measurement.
{"formula": "C16H12O10", "space_group": "P-1", "property": "effective masses", "method": {"name": "r²SCAN+rVV10 without spin–orbit coupling or phonons, as the bare bands' conductivity masses, averaged over each edge's carriers at 300 K", "program": "The DFT code and BoltzTraP2 26.3.1"}, "notes": ["A carrier's mass is the harmonic mean over directions.", "The distance to the next band is the least at one k-point, among the states within 0.1 eV of the edge.", "A density-of-states mass gives the effective density of states at 300 K, and can lie under the conductivity mass where a band isn't parabolic.", "Coordinates of k are in the reciprocal axes of the conventional cell.", "The remaining notes are on the crystal's structure and ground state.", "In a crystal of molecules, the gap in r²SCAN+rVV10 was typically 35 to 45% narrower than by G₀W₀ in our tests."], "caution": "Some of these results are doubtful; see the notes after them.", "values": {"electron_mass_mₑ": 11, "electron_masses_by_direction_mₑ": {"at 13° from c": 6.7, "at 24° from the normal to the bc plane": 11, "at 27° from [110]": 28}, "electron_density_of_states_mass_mₑ": 11, "effective_density_of_conduction_states_at_300_K_per_cm3": 8.8e+20, "conduction_bottom_at": "near k = (−0.33, 0.13, 0.24)", "distance_to_the_next_conduction_band_eV": 0.01, "hole_mass_mₑ": 6.9, "hole_masses_by_direction_mₑ": {"at 9° from the normal to the ab plane": 3.8, "at 20° from [1−10]": 7.4, "at 14° from [110]": 25}, "hole_density_of_states_mass_mₑ": 5.9, "effective_density_of_valence_states_at_300_K_per_cm3": 3.6e+20, "valence_top_at": "zone-boundary point k = (0.5, 0.5, 0)", "distance_to_the_next_valence_band_eV": 0.02}, "structure": {"cell": {"a": 7.363, "b": 8.537, "c": 12.769, "alpha": 73.22, "beta": 72.68, "gamma": 71.48}, "sites": [["C", "2i", 0.0214, 0.2499, 0.4559], ["C", "2i", 0.1019, 0.1159, 0.6407], ["C", "2i", 0.1335, 0.1078, 0.5293], ["C", "2i", 0.21, 0.9886, 0.7108], ["C", "2i", 0.2048, 0.7194, 0.9165], ["C", "2i", 0.2167, 0.8828, 0.9058], ["C", "2i", 0.2449, 0.4196, 0.0217], ["C", "2i", 0.2443, 0.5973, 0.0121], ["C", "2i", 0.2604, 0.9272, 0.9903], ["C", "2i", 0.2703, 0.972, 0.4876], ["C", "2i", 0.2893, 0.6396, 0.097], ["C", "2i", 0.2964, 0.8048, 0.086], ["C", "2i", 0.3518, 0.8548, 0.67], ["C", "2i", 0.3478, 0.8489, 0.1756], ["C", "2i", 0.3782, 0.8461, 0.5586], ["C", "2i", 0.471, 0.2948, 0.4864], ["H", "2i", 0.0017, 0.7761, 0.3281], ["H", "2i", 0.0064, 0.6497, 0.693], ["H", "2i", 0.1665, 0.6853, 0.8519], ["H", "2i", 0.1708, 0.4347, 0.8116], ["H", "2i", 0.2339, 0.4302, 0.6827], ["H", "2i", 0.2651, 0.0566, 0.9803], ["H", "2i", 0.2945, 0.9678, 0.4005], ["H", "2i", 0.2928, 0.2, 0.1223], ["H", "2i", 0.2671, 0.4898, 0.4501], ["H", "2i", 0.3188, 0.5448, 0.171], ["H", "2i", 0.4443, 0.7596, 0.7219], ["H", "2i", 0.4342, 0.7429, 0.3145], ["O", "2i", 0.0709, 0.2417, 0.3501], ["O", "2i", 0.1066, 0.634, 0.5071], ["O", "2i", 0.1269, 0.4742, 0.7413], ["O", "2i", 0.1751, 0.0133, 0.817], ["O", "2i", 0.2166, 0.3685, 0.9491], ["O", "2i", 0.2826, 0.3205, 0.1173], ["O", "2i", 0.3471, 0.9917, 0.1776], ["O", "2i", 0.3652, 0.397, 0.4156], ["O", "2i", 0.3956, 0.7157, 0.2551], ["O", "2i", 0.4449, 0.3136, 0.5824]], "relaxed_in": "r²SCAN+rVV10", "starting_structure": "a measured one from the Crystallography Open Database"}, "ground_state": {"method": "r²SCAN+rVV10", "program": "dft", "energy_above_hull_meV_per_atom": 159, "magnetic_order": "none"}, "notes_on_the_results": {"notes": ["A check of the slopes at some points suggests that the interpolation makes the electrons about 11% too heavy.", "The remaining notes are on the crystal's structure and ground state.", "Its volume ends 6% smaller than in the measured structure from which it began. The calculation leaves out thermal and zero-point expansion."], "on_the_method": {"known_error": "We have no test on crystals of molecules or on bands as narrow as its electrons' and holes', whose masses depend strongly on the functional, and whose real carriers often hop as small polarons."}}, "run_times": {"this_property": ["r²SCAN+rVV10 single point with band energies, 6 runs (76 atoms, 18 k-points): from 15 s (bands at 1 k-point) to 2.0 min (bands at 320 k-points) on 16 vCPUs, summing to 6.9 min.", "BoltzTraP2, band interpolation and Boltzmann transport (76 atoms, 7 bands, 490 irreducible k-points): 5 s on 4 vCPUs (Intel Xeon).", "Together these used 1.8 vCPU-hours."]}}